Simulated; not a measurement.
{"formula": "Hf2CoAs", "space_group": "P2_1/m", "property": "magnetic ground state among collinear orders", "method": {"name": "r²SCAN", "program": "dft", "known_error": "On metals of V to Ni other than oxides and halides in our tests, it told rightly whether a magnet has a net moment or is an antiferromagnet in 82 of 96, made strong magnets' net moments 14% too large on average, and gave moments to 13 of 22 that have no magnetic order. Its competing phases and elements may have used any of our builds. Put on one zero, their energies agreed within 0.13 meV per atom in nine of ten, but about one magnetic run in fifty ended in another state."}, "notes": ["The moments are spins alone, and a site's is that within a sphere whose radius is about 0.4 of its atom's shortest bond.", "A label such as Hf2 counts that element's sites, in the structure's order.", "The values with spin–orbit coupling rest on a further run, with no atom moved and the spins started along c. All the others leave it out.", "r²SCAN puts the magnetic metals Cr, Fe and Co too low in energy beside many of their compounds, so one that has been made can seem unstable, most of all where that element is among its competing phases.", "Plain r²SCAN's moments in the antiferromagnetic metals that we tested were about right where the measured ones are large, but 1 to 2 μB too high where those are about 2 μB or less. Plain r²SCAN also gives moments, small or large, to many metals that have no magnetic order."], "caution": "Some of these results are doubtful; see the notes after them.", "structure": {"cell": {"a": 5.272, "b": 3.653, "c": 7.504, "beta": 108.63}, "sites": [["Hf", "2e", 0.1895, 0.25, 0.4128], ["Hf", "2e", 0.7379, 0.25, 0.9412], ["Co", "2e", 0.1269, 0.25, 0.7897], ["As", "2e", 0.6258, 0.25, 0.291]], "relaxed_in": "r²SCAN", "starting_structure": "a calculated one, made by putting other elements into a structure from the Materials Project or the Crystallography Open Database and relaxing it with the learned potential PET-OMat"}, "values": {"magnetic_order": "antiferromagnetic", "kind_of_order_is_decided_in_this_method": true, "net_moment_μB_per_formula_unit": 0.0, "site_moments_μB": {"Hf2": [0.04, -0.04], "Co": [0.78, -0.78]}, "with_spin_orbit": {"sizes_of_spin_moments_μB": {"Co": 0.77}}, "without_it_on_the_same_k_points": {"sizes_of_spin_moments_μB": {"Co": 0.79}}, "list_of_orders": [{"order": "the ground state's order (spins opposed in all of the Co–Co pairs at 3.65 Å, all at 5.27 Å and none at 7.49 Å)", "energy_meV_per_magnetic_atom": -8.5}, {"order": "spins opposed in all of the Co–Co pairs at 3.65 Å, all at 5.27 Å and all at 7.49 Å", "energy_meV_per_magnetic_atom": -4.6}, {"order": "spins opposed in all of the Co–Co pairs at 3.65 Å, none at 5.27 Å and all at 7.49 Å (0.5 μB on Co)", "energy_meV_per_magnetic_atom": -1.8}, {"order": "spins opposed in all of the Co–Co pairs at 3.65 Å, none at 5.27 Å and none at 7.49 Å (0.4 μB on Co)", "energy_meV_per_magnetic_atom": -0.7}, {"order": "no moments", "energy_meV_per_magnetic_atom": 0}]}, "ground_state": {"method": "r²SCAN", "program": "dft", "energy_above_hull_meV_per_atom": 23}, "notes_on_the_results": {"notes": ["By their coarse meshes of k-points, the list's energies can be several meV off.", "Spins are opposed in all of the Co–Co pairs at 3.65 Å and in half at 4.22 Å. The spins form (1 1 −2) layers 1.0 to 1.5 Å apart, two up and two down. DFT often gives a metal weak moments that the real one lacks, so this one's may not be real.", "This is the lowest state found from 14 collinear starts. The list's distances and energies, per Co, are from rougher runs with fewer k-points, on the structure relaxed from parallel spins. With the two compared states relaxed and with the full k-points, this state lies 9.9 meV per Co below the state without moments."]}}